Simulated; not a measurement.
{"series": "Na through monolayer h-BN with no defect, under biaxial tension", "what_changes": "the strain", "about": "These values are gathered from the members' own records, and the series may have further members that aren't given here. A pair of members is compared in the methods that have both. The methods disagree on it if two put it in opposite orders, each by more than any stated margin, and it's otherwise too close to tell if one is within that margin. Signs are counted likewise. A percentage is null where the mean size is within the margin. Agreement between methods doesn't show that they're right.", "quantities": [{"quantity": "the barrier for one neutral atom to pass through, from where it lands on the upper face (0 where it falls into the opening; a low one can hide a deep trap, as it leaves out the energy to get away), in eV", "methods_and_checks": ["Plane-wave PAW DFT in our DFT code, on a neutral, free-standing sheet. r²SCAN+rVV10 (in TaS₂ and NbS₂, rev-vdW-DF2) relaxed the minima and paths, which the learned potential PET-MAD-S 1.6 proposed, and the other functionals are single points at its structures. The barriers are unchecked, as we found no measured one for a metal's passage through a known opening. Against related measurements, mostly on supported sheets or bulk crystals, r²SCAN+rVV10 missed two of our marks. Taking a top under the free atom's energy plus 0.3 eV as passable, it gave 4 of 5 reported outcomes (3 of them inferred with DFT's help), but not the only one that was blocked, Au at bilayer silica. For K on graphene it gave a binding 46% (0.46 eV) stronger, and a height just over 7% lower, than those on graphite, against marks of 25% and 7%. It met our marks on 6 bond lengths in graphene's holes (1.2% off on average; 4 are EXAFS fits of N-doped carbon powders) and on adatoms' sites and magnetism (5 of 6 right, but not Co's site). The search can miss a lower path or minimum. A second one, with other random starts and twice the effort, moved 5 of 58 random cases' barriers by over 0.1 eV: one down by 0.4 eV (53%), and four up by 8 to 14%. Another learned potential led DFT to a barrier over 0.1 eV lower in 2 of 27 (by 4 to 5%), and to such a deeper minimum in 1 of 28 (by 7% of its binding). Cells about twice as large moved 10 barriers by 0.05 eV on average (1.5% of their mean, but 45% of the smallest), and their binding energies by up to 7%, though the cases that depend most on the k-mesh weren't among them. In 4 cases VASP, on the same structures, differed by up to 0.02 eV in the barrier (at most 8%) and up to 0.13 eV in the binding energy (29% of that one)."], "members": [{"member": "0%", "r²SCAN+rVV10": 9.31, "HSE06+rVV10": 9.73, "rev-vdW-DF2": 9.27, "RPBE": 9.01}, {"member": "2%", "r²SCAN+rVV10": 9.12, "HSE06+rVV10": 9.47, "rev-vdW-DF2": 9.23, "RPBE": 9.08}, {"member": "4%", "r²SCAN+rVV10": 8.15, "HSE06+rVV10": 8.39, "rev-vdW-DF2": 8.4, "RPBE": 8.41}, {"member": "6%", "r²SCAN+rVV10": 6.68, "HSE06+rVV10": 6.84, "rev-vdW-DF2": 7.06, "RPBE": 7.19}], "agreement": {"margin": 0.1, "all methods": {"on_each_member's_sign": {"agree": 4, "disagree": 0}, "on_each_pair's_order": {"agree": 5, "disagree": 0, "too_close_to_tell": 1}}, "HSE06+rVV10 against r²SCAN+rVV10": {"on_each_member's_sign": {"agree": 4, "disagree": 0}, "on_each_pair's_order": {"agree": 6, "disagree": 0}, "mean_difference": 0.293, "mean_absolute_difference_as_percent_of_the_mean_size": 3.5, "mean_absolute_difference_in_changes_between_members_as_percent_of_their_mean_size": 10.0}, "rev-vdW-DF2 against r²SCAN+rVV10": {"on_each_member's_sign": {"agree": 4, "disagree": 0}, "on_each_pair's_order": {"agree": 5, "disagree": 0, "too_close_to_tell": 1}, "mean_difference": 0.175, "mean_absolute_difference_as_percent_of_the_mean_size": 2.3, "mean_absolute_difference_in_changes_between_members_as_percent_of_their_mean_size": 15.8}, "RPBE against r²SCAN+rVV10": {"on_each_member's_sign": {"agree": 4, "disagree": 0}, "on_each_pair's_order": {"agree": 5, "disagree": 0, "too_close_to_tell": 1}, "mean_difference": 0.108, "mean_absolute_difference_as_percent_of_the_mean_size": 3.3, "mean_absolute_difference_in_changes_between_members_as_percent_of_their_mean_size": 30.8}}}, {"quantity": "the atom's binding energy in the deepest minimum that was found at the opening with the sheet's atoms in their places, from the free atom (positive where it binds), in eV", "methods_and_checks": ["Plane-wave PAW DFT in our DFT code, on a neutral, free-standing sheet. r²SCAN+rVV10 (in TaS₂ and NbS₂, rev-vdW-DF2) relaxed the minima and paths, which the learned potential PET-MAD-S 1.6 proposed, and the other functionals are single points at its structures. The barriers are unchecked, as we found no measured one for a metal's passage through a known opening. Against related measurements, mostly on supported sheets or bulk crystals, r²SCAN+rVV10 missed two of our marks. Taking a top under the free atom's energy plus 0.3 eV as passable, it gave 4 of 5 reported outcomes (3 of them inferred with DFT's help), but not the only one that was blocked, Au at bilayer silica. For K on graphene it gave a binding 46% (0.46 eV) stronger, and a height just over 7% lower, than those on graphite, against marks of 25% and 7%. It met our marks on 6 bond lengths in graphene's holes (1.2% off on average; 4 are EXAFS fits of N-doped carbon powders) and on adatoms' sites and magnetism (5 of 6 right, but not Co's site). The search can miss a lower path or minimum. A second one, with other random starts and twice the effort, moved 5 of 58 random cases' barriers by over 0.1 eV: one down by 0.4 eV (53%), and four up by 8 to 14%. Another learned potential led DFT to a barrier over 0.1 eV lower in 2 of 27 (by 4 to 5%), and to such a deeper minimum in 1 of 28 (by 7% of its binding). Cells about twice as large moved 10 barriers by 0.05 eV on average (1.5% of their mean, but 45% of the smallest), and their binding energies by up to 7%, though the cases that depend most on the k-mesh weren't among them. In 4 cases VASP, on the same structures, differed by up to 0.02 eV in the barrier (at most 8%) and up to 0.13 eV in the binding energy (29% of that one)."], "members": [{"member": "0%", "r²SCAN+rVV10": 0.14, "HSE06+rVV10": 0.14, "rev-vdW-DF2": 0.15, "RPBE": -0.02}, {"member": "2%", "r²SCAN+rVV10": 0.14, "HSE06+rVV10": 0.14, "rev-vdW-DF2": 0.15, "RPBE": -0.02}, {"member": "4%", "r²SCAN+rVV10": 0.14, "HSE06+rVV10": 0.14, "rev-vdW-DF2": 0.15, "RPBE": -0.02}, {"member": "6%", "r²SCAN+rVV10": 0.14, "HSE06+rVV10": 0.14, "rev-vdW-DF2": 0.16, "RPBE": -0.02}], "agreement": {"margin": 0.1, "all methods": {"on_each_member's_sign": {"agree": 0, "disagree": 0, "too_close_to_tell": 4}, "on_each_pair's_order": {"agree": 0, "disagree": 0, "too_close_to_tell": 6}}, "HSE06+rVV10 against r²SCAN+rVV10": {"on_each_member's_sign": {"agree": 4, "disagree": 0}, "on_each_pair's_order": {"agree": 0, "disagree": 0, "too_close_to_tell": 6}, "mean_difference": 0.0, "mean_absolute_difference_as_percent_of_the_mean_size": 0.0, "mean_absolute_difference_in_changes_between_members_as_percent_of_their_mean_size": null}, "rev-vdW-DF2 against r²SCAN+rVV10": {"on_each_member's_sign": {"agree": 4, "disagree": 0}, "on_each_pair's_order": {"agree": 0, "disagree": 0, "too_close_to_tell": 6}, "mean_difference": 0.0125, "mean_absolute_difference_as_percent_of_the_mean_size": 8.9, "mean_absolute_difference_in_changes_between_members_as_percent_of_their_mean_size": null}, "RPBE against r²SCAN+rVV10": {"on_each_member's_sign": {"agree": 0, "disagree": 0, "too_close_to_tell": 4}, "on_each_pair's_order": {"agree": 0, "disagree": 0, "too_close_to_tell": 6}, "mean_difference": -0.16, "mean_absolute_difference_as_percent_of_the_mean_size": 114.3, "mean_absolute_difference_in_changes_between_members_as_percent_of_their_mean_size": null}}}]}